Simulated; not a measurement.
{"formula": "Sc3ZrAl8", "space_group": "P3m1", "property": "optical response and colour of a metal", "method": {"name": "r²SCAN", "program": "dft", "known_error": "In our tests on 21 metals, its reflectance near 633 nm missed the measured one by 4 percentage points in the median, but by 19 to 28 in copper, TiN and AuAl₂, and in an earlier test by 38 in VN."}, "notes": ["The spectrum is that of independent particles, without local fields or spin–orbit coupling. The free electrons' damping isn't calculated, but taken as 0.1 eV. The transitions between bands are smeared by 0.1 eV, and their lifetimes, which would smooth peaks and dips, are left out.", "A reflectance is a flat surface's at normal incidence, and the colour is that of its mirror reflection in daylight. They and ε are means over polarisations. The film is free-standing and has that mean ε, and the sunlight is AM1.5G. The sphere is far smaller than the wavelength, and a value for a range is a mean over photon energy.", "The lowest plasmon is taken as the first energy at which ε₁ rises through zero with an ε₂ under 2, or under 5 if that zero is sharp. The strongest peak of energy loss can lie far higher. Over 8 eV ε₁ often grazes zero, so the plasmon can be many eV wide, and another zero could have counted. Its energy hasn't been tested against measurement."], "structure": {"cell": {"a": 5.313, "c": 8.761}, "sites": [["Sc", "1a", 0, 0, 0], ["Sc", "1a", 0, 0, 0.3667], ["Sc", "1b", "1/3", "2/3", 0.5017], ["Zr", "1b", "1/3", "2/3", 0.8668], ["Al", "1c", "2/3", "1/3", 0.4336], ["Al", "1c", "2/3", "1/3", 0.9341], ["Al", "3d", 0.4958, 0.5042, 0.1818], ["Al", "3d", 0.8372, 0.1628, 0.6857]], "relaxed_in": "r²SCAN", "starting_structure": "a calculated one from the Alexandria database"}, "values": {"unscreened_plasma_energy_of_free_electrons_eV": 3.01, "least_unscreened_plasma_energy_over_polarisations_eV": 2.64, "polarisation_of_plasmon_and_onset": "across c", "lowest_plasmon_eV": 15.39, "interband_onset_eV": null, "reflectance_percent": {"450 nm": 54, "550 nm": 56, "633 nm": 58, "650 nm": 58}, "permittivity_at_633_nm": {"ε1": 1.5, "ε2": 29}, "interband_ε2": {"0.5 eV": 70, "0.75 eV": 44, "1 eV": 40, "1.25 eV": 29, "1.5 eV": 26, "2 eV": 28, "3 eV": 18, "5 eV": 9.8}, "colour_CIELAB": {"L*": 80, "a*": 1, "b*": 2, "C*": 3}, "sunlight_absorbed_by_an_opaque_piece_percent": 41, "daylight_through_a_10_nm_film_percent": 18, "width_of_hyperbolic_range_eV": 0.0, "absorption_of_a_small_sphere_in_water_um2_per_um3": {"400 to 700 nm": 12, "700 to 1350 nm": 4.5}, "mean_interband_ε2_from_800_to_2500_nm": 38}, "ground_state": {"method": "r²SCAN", "program": "dft", "energy_above_hull_meV_per_atom": 10, "magnetic_order": "none"}, "notes_on_the_results": {"notes": ["The free electrons' plasma energy is 3.01 eV (3.2 across c and 2.6 along c). The plasmon is given for light polarised across c, where the crystal conducts best. That polarisation's ε₁ first rises through zero at 0.75 eV, but with an ε₂ of 38 that is too damped to count as a plasmon. The lowest zero that is sharp, or has little loss, is the plasmon at 15.39 eV.", "For light polarised across c, the ε₂ of the transitions between bands is already over 1 at 0.3 eV, the lowest energy that is looked at, so no onset is given. A clear window, in which it stays under 1 just above the plasmon, is looked for only where the plasmon lies under 5 eV.", "At 633 nm, by axis, ε is 2.5 + 32i across c and −0.54 + 22i along c. Depending on the polarisation, it reflects 60% across c and 56% along c, a contrast of 4 points.", "The absorption of a small sphere of it in water has no strong, clear peak between 0.5 and 5 eV, but rises to 54 μm² per μm³ by 5 eV. The sphere's plasmon needs ε₁ near −3.5 and a small ε₂.", "From 0.76 eV to 2.02 eV, ε₁ is negative for one polarisation and positive for another, and that is the widest of several such stretches. But to count as hyperbolic it has to be larger in size than ε₂ in both, and no such range is 0.05 eV wide. Within that stretch it comes nearest at 1.31 eV, where ε is 6.6 + 27i across c and −7.2 + 31i along c.", "The remaining notes are on the crystal's structure and ground state.", "The crystal lies 10 meV per atom above another structure of this formula, one from Alexandria in space group R3m."]}, "run_times": {"this_property": ["r²SCAN single point with independent-particle optics (12 atoms, 320 k-points, 119 bands, k·p interpolation between the k-points): 1.7 min on 4 vCPUs (AMD EPYC)."]}}